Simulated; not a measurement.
{"formula": "Na3In2CrO6", "space_group": "C2/m", "property": "relaxed structure and formation energy", "method": {"name": "r²SCAN+U (U = 1 eV on Cr)", "program": "dft", "known_error": "On oxides and halides with a U in our tests, it missed measured formation enthalpies by 0.03 eV per atom and volumes by 1% on average. Its competing phases and elements may have used any of our builds. Put on one zero, their energies agreed within 0.13 meV per atom in nine of ten, but about one magnetic run in fifty ended in another state."}, "notes": ["A learned potential took the relaxation's first steps, and DFT finished it. No distortion of lower symmetry was looked for, except any that an order of spins or orbitals brings, so the crystal may be unstable against one.", "The hull is built from a list of measured and predicted phases of these elements, in the same method. Most of those were relaxed by a learned potential and then loosely by DFT, which in a few left the potential's cell as it was.", "The energies of the metals with a U, and of O₂, F₂ and Cl₂, each have a shift that is fitted to measured formation enthalpies.", "A label such as Na1 counts that element's sites, in the structure's order.", "The formation energy is relative to bcc Na, tetragonal In, Cr's fitted energy and O₂'s fitted energy.", "Our list of phases has no other structure of this formula, so none was compared.", "Its gap is called direct or indirect in the zone of the magnetic cell, which is twice as large as the crystal's primitive cell and folds its bands.", "In our tests on oxides, the gap in r²SCAN with a U missed measured ones by 0.5 eV on average, and was about as often too wide as too narrow.", "r²SCAN+U can choose the wrong magnetic order, or give one to a crystal that really has none."], "values": {"formation_energy_eV_per_atom": -2.034, "energy_above_hull_meV_per_atom": 27, "band_gap_eV": 2.62, "gap_is_direct": false, "least_direct_gap_eV": 2.69, "density_g_per_cm3": 5.29, "volume_Å3_per_atom": 11.67, "magnetic_order": "antiferromagnetic", "kind_of_order_is_decided_in_this_method": true, "net_moment_μB_per_formula_unit": 0.0, "dimensions_of_bonding": 3, "is_polar": false, "nearest_neighbours_Å": {"Cr–O": 2.05, "In–O": 2.19, "Na–O": 2.36}, "neighbours": {"Na1": "6 O (4 at 2.37 and 2 at 2.50 Å) [NaO₆ octahedron, angles 78 to 102°]", "Na2": "6 O (2 at 2.36, 2 at 2.37 and 2 at 2.51 Å) [NaO₆ octahedron, angles 78 to 100°]", "In": "6 O (4 at 2.19 and 2 at 2.20 Å) [InO₆ octahedron, angles 80 to 96°]", "Cr": "6 O at 2.05 Å [CrO₆ octahedron]", "O1": "1 Cr at 2.05 Å, 2 In at 2.19 Å and 3 Na (2 at 2.36 and 1 at 2.50 Å)", "O2": "1 Cr at 2.05 Å, 2 In at 2.19 and 2.20 Å and 3 Na (2 at 2.37 and 1 at 2.51 Å)"}, "shortest_distances_of_other_pairs_Å": {"Na–Na": 3.11, "In–Cr": 3.16, "In–In": 3.16, "Na–Cr": 3.24, "Na–In": 3.26}, "lowest_mixture_of_other_formulas": [{"formula": "NaInO2", "space_group": "R-3m", "share_of_atoms": 0.667, "formation_energy_eV_per_atom": -1.954, "structure_is_from": "the Materials Project"}, {"formula": "NaCrO2", "space_group": "R-3m", "share_of_atoms": 0.333, "formation_energy_eV_per_atom": -2.273, "structure_is_from": "the Materials Project"}], "energy_above_that_mixture_meV_per_atom": 27}, "structure": {"cell": {"a": 5.478, "b": 9.486, "c": 5.693, "beta": 108.73}, "sites": [["Na", "2a", 0, 0, 0], ["Na", "4g", 0, 0.3363, 0], ["In", "4h", 0, 0.1668, 0.5], ["Cr", "2d", 0, 0.5, 0.5], ["O", "4i", 0.2554, 0, 0.7062], ["O", "8j", 0.2262, 0.3432, 0.7089]], "relaxed_in": "r²SCAN+U (U = 1 eV on Cr)", "before_relaxation": {"source": "a calculated one from the Alexandria database", "space_group": "C2/m", "cell": {"a": 5.558, "b": 9.63, "c": 5.791, "beta": 108.69}, "sites": [["Na", "2a", 0, 0, 0], ["Na", "4g", 0, 0.3361, 0], ["In", "4h", 0, 0.167, 0.5], ["Cr", "2d", 0, 0.5, 0.5], ["O", "4i", 0.255, 0, 0.706], ["O", "8j", 0.2265, 0.3429, 0.7089]]}}, "notes_on_the_results": {"notes": ["Through its 6 O, each Na shares edges with 6 Na, 4 In and 2 Cr, and corners with 4 In and 2 Cr. Through its 6 O, In shares edges with 6 Na, 3 In and 3 Cr, and corners with 6 Na. Through its 6 O, Cr shares edges with 6 Na and 6 In, and corners with 6 Na.", "Occupations of the d shells' natural orbitals, out of 1 for each spin, with U = 1 eV on Cr: Cr, majority 0.99 × 3, 0.31 × 2 and minority 0.23 × 2, 0.08 × 3."]}, "run_times": {"relaxation_and_ground_state": ["The learned potential PET-OMat, first guess at the structure, which DFT may not use (12 atoms): 7 s on 4 vCPUs (AMD EPYC).", "r²SCAN+U single point, 6 runs (12 atoms): from 8 s (80 k-points, light settings) to 15 s (64 k-points, spin-polarised) on 4 vCPUs (Intel Xeon), summing to 74 s.", "r²SCAN+U single point, 8 runs (spin-polarised): from 4 s (24 atoms, 42 k-points, light settings) to 61 s (24 atoms, 144 k-points) on 16 vCPUs, summing to 2.4 min.", "r²SCAN+U relaxation (12 atoms, 64 k-points, spin-polarised, 6 steps): 6 s on 16 vCPUs (AMD EPYC).", "r²SCAN+U single point with band energies, 2 runs (24 atoms, 144 k-points, spin-polarised): 60 s (bands at 29 k-points) and 82 s (bands at 154 k-points) on 16 vCPUs (Intel Xeon).", "Together these used 83 vCPU-minutes."]}}